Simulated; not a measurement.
{"formula": "Sc6CSe5", "space_group": "C2/m", "property": "band gap", "method": {"name": "HSE06, without phonons or spin–orbit coupling", "program": "dft", "known_error": "In our tests HSE06 closed several narrow gaps, of up to 0.3 eV, and an optical one of 0.75 eV. A zero can also be false where the real crystal has a lower symmetry."}, "notes": ["The calculation keeps the crystal's symmetry, so it could miss a gap that needs orbitals or charges to order, or atoms to pair."], "structure": {"cell": {"a": 6.578, "b": 11.383, "c": 6.538, "beta": 109.46}, "sites": [["Sc", "4i", 0.213, 0, 0.7771], ["Sc", "8j", 0.2162, 0.1436, 0.2186], ["C", "2a", 0, 0, 0], ["Se", "2d", 0, 0.5, 0.5], ["Se", "4g", 0, 0.3339, 0], ["Se", "4h", 0, 0.1735, 0.5]], "relaxed_in": "r²SCAN", "starting_structure": "a guess, made by putting other elements into another crystal's structure, and relaxing or resizing it with learned potentials"}, "values": {"band_gap_eV": 0.0}, "ground_state": {"method": "r²SCAN", "program": "dft", "energy_above_hull_meV_per_atom": 0, "band_gap_eV": 0.0, "magnetic_order": "none"}, "run_times": {"this_property": ["HSE06 single point with band energies (12 atoms, 4×4×4 k-mesh, bands at 9 k-points): 34 s on 16 vCPUs (AMD EPYC)."]}}